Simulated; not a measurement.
{"material": "amorphous Ta₅₂Nb₄₁Ge₇ oxide", "nominal_atomic_percent": {"Ge": 2.02, "Nb": 11.83, "O": 71.14, "Ta": 15.01}, "how_its_cells_were_made": "The learned potential PET-MAD-S 1.6 cooled 6 melts of about 97 atoms (starting temperature 4100 to 4400 K) at 90 to 98 K/ps, with its pressure corrected to DFT's, to 45% of their starting temperature, and then to 300 K in a few ps. VASP, in r²SCAN+rVV10 without spin, then relaxed each glass's atoms and volume at 0 K. Springs kept the hot anions from pairing. So fast a quench leaves more disorder than a real glass has, and the composition may really crystallise or unmix.", "cell": "Number 2 of 6. One cell's values scatter about the glass's.", "atoms_in_the_cell": {"Ge": 2, "Nb": 12, "O": 69, "Ta": 14}, "structure": {"method": "A learned potential's quench, last relaxed in r²SCAN+rVV10 by our DFT code.", "cubic_cell_side_angstrom": 11.174, "positions_angstrom": {"Ge": [[9.53, 5.84, 10.2], [6.51, 10.35, 4.75]], "Nb": [[10.65, 8.74, 0.57], [9.75, 2.23, 1.87], [4.79, 1.84, 6.28], [1.66, 0.74, 4.14], [8.67, 9.29, 7.1], [7.47, 10.79, 1.57], [1.89, 1.55, 0.92], [0.4, 3.36, 9.97], [4.11, 6.59, 8.1], [5.96, 9.01, 9.78], [5.05, 7.32, 3.76], [1.79, 3.95, 6.83]], "O": [[0.86, 2.74, 5.23], [3.17, 6.69, 3.98], [5.62, 2.27, 11.02], [2.07, 2.56, 10.46], [5.87, 6.97, 8.84], [1.17, 5.22, 5.58], [8.14, 7.51, 6.49], [9.78, 3.15, 3.46], [10.65, 1.63, 9.47], [0.66, 8.92, 1.91], [0.65, 10.95, 5.33], [5.6, 10.91, 9.54], [5.01, 7.94, 11.12], [1.64, 11.16, 0.32], [0.85, 8.04, 4.34], [9.19, 0.49, 2.09], [8.8, 6.45, 3.71], [2.91, 4.78, 0.89], [2.82, 9.16, 5.06], [7.54, 4.92, 7.13], [9.84, 6.8, 0.5], [8.27, 2.94, 1.1], [3.54, 1.51, 1.97], [2.19, 10.5, 3.08], [3.04, 6.83, 9.81], [4.78, 11.08, 6.68], [4.07, 7.35, 6.44], [3.47, 3.65, 3.43], [6.31, 6.12, 4.81], [9.82, 4.15, 10.36], [7.91, 6.24, 9.76], [7.2, 3.58, 9.77], [5.36, 5.15, 10.86], [5.68, 2.14, 7.9], [0.84, 4.91, 2.95], [3.2, 2.72, 6.89], [2.39, 5.45, 7.86], [4.4, 8.82, 8.47], [4.7, 6.02, 2.23], [7.9, 0.69, 10.86], [10.21, 8.95, 6.08], [4.93, 4.9, 7.98], [1.02, 5.14, 10.06], [10.37, 6.5, 8.8], [2.54, 7.23, 1.56], [5.83, 0.78, 4.56], [6.14, 0.77, 2.03], [6.59, 7.61, 2.6], [0.75, 1.58, 2.7], [3.39, 1.32, 4.66], [7.4, 9.99, 3.31], [1.16, 7.7, 7.37], [6.84, 9.58, 0.26], [0.03, 2.58, 0.66], [9.66, 4.87, 5.5], [8.03, 1.09, 8.44], [4.23, 8.77, 2.91], [9.88, 10.22, 8.24], [2.23, 9.97, 7.24], [7.7, 10.47, 6.06], [0.49, 3.48, 8.0], [8.97, 8.74, 1.64], [7.6, 5.43, 1.18], [7.53, 9.05, 8.72], [0.67, 8.1, 10.35], [5.81, 3.39, 2.27], [5.53, 8.96, 5.19], [5.36, 3.03, 5.0], [10.08, 10.3, 10.95]], "Ta": [[4.87, 2.04, 3.22], [3.92, 9.42, 6.67], [6.45, 1.42, 9.54], [2.26, 8.53, 3.09], [6.54, 3.85, 0.59], [8.23, 6.99, 2.04], [1.06, 6.8, 9.05], [8.03, 5.95, 5.55], [11.1, 4.2, 4.47], [9.39, 0.34, 9.54], [6.69, 5.12, 8.78], [2.76, 5.16, 2.71], [0.95, 9.05, 5.98], [3.98, 6.44, 0.39]]}}, "density": {"method": "The volume that VASP's r²SCAN+rVV10 gave after the learned potential's quench.", "known_error": "It was 4% from the measured density (root mean square) in 45 oxide glasses and dense films.", "g_per_cm3": 5.83}, "thermal_conductivity": {"method": "Calculated by the harmonic theory of Allen and Feldman, in r²SCAN+rVV10 without spin, by our plane-wave PAW DFT code. That relaxed the cell's atoms again at its volume, to 0.003 eV/Å, and found its force constants by perturbation theory, at 500 eV and Γ. They were interpolated to 4×4×4 wavevectors, with the long-ranged forces of the Born charges. A mode's diffusivity sums its couplings to the others by the heat flux, and we gave that sum's delta function a Gaussian's standard deviation of 1.2 meV, which is four spacings of the lower half of the modes. The modes have Bose–Einstein statistics, and the structure is frozen at every temperature. Anharmonicity, the long free paths of sound waves, any electrons' heat and a film's interfaces are left out.", "known_error": "It usually reads low, and it failed its check on films. For about 55 bulk oxide glasses at room temperature, it gave a median 0.8 of the measured value, and 0.65 to 1.1 for eight in ten. About a quarter of those were measured as diffusivities, which we multiplied by our own heat capacities. For 19 oxide and nitride films the median was 0.8 too, but that range was 0.5 to 1.6, and it predicted the changes between one laboratory's films no better than assuming none. In–Zn and In–Ga–Zn oxides read 0.45 to 0.75, and no oxide of Hf or Zr could be checked. Other temperatures are nearly unchecked, and the cold values can be much lower still, as Si₃N₄'s was at 100 K.", "at_300_k_w_per_m_k": 0.693, "along_x_y_and_z_at_300_k_w_per_m_k": [0.674, 0.664, 0.742], "by_temperature_w_per_m_k": {"100 K": 0.374, "150 K": 0.497, "200 K": 0.583, "250 K": 0.646, "300 K": 0.693, "400 K": 0.755, "500 K": 0.792, "600 K": 0.814}}, "dielectric_response": {"method": "Perturbation theory in r²SCAN+rVV10 by our DFT code, on a shifted 2×2×2 mesh, with the ions' part from the harmonic modes at Γ. One soft mode can dominate that part in a cell.", "known_error": "These weren't themselves checked against measurements. In 356 oxide cells both constants were a median 2% above those of a method in VASP, whose static constant erred by about 25% against measured oxides. That one was 1.6 to 1.8 times too high for five of nine films with much La or Zr, and only 0.4 to 0.6 of the four highest measured constants, those of Nb₂O₅, SrTa₂O₆, LaLuO₃ and a bismuth borate.", "electronic_dielectric_constant": 4.3, "static_dielectric_constant": 20.2, "mean_born_charges_e": {"Ge": 3.85, "Nb": 6.11, "O": -2.46, "Ta": 6.33}}, "run_times": ["r²SCAN+rVV10 relaxation, perturbation theory with a field and Allen–Feldman sums in our DFT code (97 atoms): 544 s on 16 vCPUs (AMD EPYC)."]}